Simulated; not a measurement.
{"material": "TaN on CdSe(000-1)", "family": "semiconductors under one contact", "design": {"semiconductor": "CdSe", "face": "(000-1)", "contact": "TaN"}, "name": "TaN on CdSe(000-1)", "semiconductor": "CdSe", "semiconductor_face": "(000-1)", "contact": "TaN", "contact_structure": "rock salt", "contact_space_group": "Fm-3m", "spin": "none, so any magnetic order is left out", "terminating_element": null, "segregated_element": null, "method": "Periodic cells of alternating semiconductor and contact, each with two interfaces and its own orientation of the contact, which takes the strain. The learned potential PET-MAD chose each cell's endings and arrangement. Our DFT code then relaxed all but the semiconductor's middle in r²SCAN (PAW, 480 eV). A barrier joins r²SCAN's Fermi level to the bulk's HSE06 band edges through the electrostatic potential in that middle, with spin–orbit coupling in the valence edge. It is the named face's, and the interface energy is the mean of that face's and the opposite one's. The interface energy is against the bulk semiconductor and a bulk supercell of the strained contact that is free to distort, at the chemical potentials given, which are in the middle of any range that is left free, and against the pure element for any added atoms. That supercell has the area in which the cell was searched, and is at least 8 Å thick. The interface energy with no reservoir has each cell at the potentials that favour it least, of those that the two crystals allow. A relaxation has settled once its forces are under 0.12 eV/Å and the next step promises under 0.03 eV, or once they are under 0.35 eV/Å and two steps have gained under 0.03 eV.", "check_against_measurements": {"summary": "The calculated electron barriers were compared with 84 published values, for cleanly laid metals and a few silicides on 16 semiconductors, and their difference between two semiconductors under one contact was 0.42 eV off (root mean square), or 0.38 eV without two partly finished cases. Diamond, SiC, GaN and ZnO were then set aside, as their barriers had been 0.6 to 1.2 eV off in separate checks of changing the contact, and on the other eleven it was 0.30 eV off, against 0.58 eV for predicting none, with barriers that were 0.16 eV too low on average, and nearly 0.4 eV on ZnS, ZnTe and CdTe. The difference between two contacts on one III–V crystal was worse than predicting none, and so was that between two nitrides or other such compounds on Si or Ge. On Ge, counting a later comparison, six of the seven contacts that were calculated under 0.35 eV measure 0.49 to 0.60. The ordered alloys, InAs, GaSb, AlSb, AlP, BP, BAs, BeTe, CdSe, the polar faces of CdS, compound contacts on any of these but Si and Ge, hole barriers, interface energies and the effect of changing the face are unchecked.", "properties": {"electron barrier": {"bar": "missed, with an error in a change of 0.42 eV, against a bar of 0.40 and 1.50 for predicting no change, once two partly finished cases are counted", "least_change_taken_as_resolved": "0.45 eV"}}, "failed": {"a barrier's change between two contacts on one III–V crystal": "an error in a change of 0.22 eV, against a bar of 0.40 and 0.17 for predicting no change", "a barrier's change between two nitrides or other such compounds on Si or Ge": "an error in a change of 0.36 eV, against a bar of 0.40 and 0.26 for predicting no change"}}, "notes": ["on this polar face the barrier is rough, as the potential's slope in the semiconductor's middle is followed in a straight line to the face", "every interface is clean and at 0 K; the search lets the outer 3 to 4 Å of each crystal mix, which for a reactive metal can take up most or all of the contact, as that may be only 11 Å thick", "the search is short and can miss the lowest arrangement, and the barriers have no image lowering or band bending", "the k-mesh is shifted to leave out the zone's centre, so states at a band's very edge aren't sampled; a negative barrier means that the Fermi level lies in the band, and its size is rough", "VASP supplied the band edges' small steps from the k-mesh to the true extrema, and the spin–orbit shift", "the search could add or remove outer atoms, so the element that meets the contact needn't be the one that usually ends this face"], "caution": "Some of these results are doubtful; see the notes after them.", "electron_barrier_eV": -0.11, "hole_barrier_eV": 1.53, "hse06_band_gap_eV": 1.41, "interface_energy_J_per_m2": 0.32, "interface_energy_with_no_reservoir_J_per_m2": 0.97, "values_are": "means over the cells", "cells_without_a_result": 0, "barrier_standard_error_eV": 0.38, "barrier_standard_error_is": "from these cells' scatter", "chemical_potentials_against_the_elements_eV": {"Cd": -0.76, "Se": -0.76, "Ta": -0.96, "N": -0.96}, "cells": [{"contact_face": "(111)", "contact_strains_percent": [2.6, 2.6], "area_angstrom2": 114.5, "formula": "Cd49N78Se56Ta72", "electron_barrier_eV": 0.26, "hole_barrier_eV": 1.15, "interface_energy_J_per_m2": 0.15, "rough_electron_barrier_at_the_opposite_face_eV": -0.32, "depth_of_the_deepest_atom_whose_bonding_differs_from_the_bulks_angstrom": 4.1, "k_mesh": [4, 4, 1], "largest_force_eV_per_angstrom": 0.124, "relaxation_settled": false, "thickest_mixed_layer_angstrom": 0.0, "contact_atoms": 150, "contact_atoms_over_3.6_angstrom_from_the_semiconductors": 124, "structure_from_the_learned_potential": {"lattice_angstrom": [[8.692, 7.528, 0.0], [-10.865, 3.764, 0.0], [0.504, 3.761, 42.879]], "species": ["Ta", "Ta", "Ta", "Ta", "Ta", "Ta", "Ta", "Ta", "Ta", "Ta", "Ta", "Ta", "Ta", "N", "N", "N", "N", "N", "N", "N", "N", "N", "N", "N", "N", "N", "Ta", "Ta", "Ta", "Ta", "Ta", "Ta", "Se", "Se", "Se", "Se", "Se", "Se", "Se", "Cd", "Cd", "Cd", "Cd", "Cd", "Cd", "Cd", "Se", "Se", "Se", "Se", "Se", "Se", "Se", "Cd", "Cd", "Cd", "Cd", "Cd", "Cd", "Cd", "Se", "Se", "Se", "Se", "Se", "Se", "Se", "Cd", "Cd", "Cd", "Cd", "Cd", "Cd", "Cd", "Se", "Se", "Se", "Se", "Se", "Se", "Se", "Cd", "Cd", "Cd", "Cd", "Cd", "Cd", "Cd", "Se", "Se", "Se", "Se", "Se", "Se", "Se", "Cd", "Cd", "Cd", "Cd", "Cd", "Cd", "Cd", "Se", "Se", "Se", "Se", "Se", "Se", "Se", "Cd", "Cd", "Cd", "Cd", "Cd", "Cd", "Cd", "Se", "Se", "Se", "Se", "Se", "Se", "Se", "Cd", "Cd", "Cd", "Cd", "Cd", "Cd", "Cd", "Se", "Se", "Se", "Se", "Se", "Se", "Se", "Ta", "Ta", "Ta", "N", "N", "N", "N", "N", "N", "N", "N", "N", "N", "N", "N", "N", "Ta", "Ta", "Ta", "Ta", "Ta", "Ta", "Ta", "Ta", "Ta", "Ta", "Ta", "N", "N", "N", "N", "N", "N", "N", "N", "N", "N", "N", "N", "N", "Ta", "Ta", "Ta", "Ta", "Ta", "Ta", "Ta", "Ta", "Ta", "Ta", "Ta", "Ta", "Ta", "N", "N", "N", "N", "N", "N", "N", "N", "N", "N", "N", "N", "N", "Ta", "Ta", "Ta", "Ta", "Ta", "Ta", "Ta", "Ta", "Ta", "Ta", "Ta", "Ta", "Ta", "N", "N", "N", "N", "N", "N", "N", "N", "N", "N", "N", "N", "N", "Ta", "Ta", "Ta", "Ta", "Ta", "Ta", "Ta", "Ta", "Ta", "Ta", "Ta", "Ta", "Ta", "N", "N", "N", "N", "N", "N", "N", "N", "N", "N", "N", "N", "N"], "cartesian_positions_angstrom": [[-0.051, 9.459, -16.017], [0.831, 0.977, -15.908], [-5.057, 7.182, -15.961], [1.287, 6.303, -15.834], [4.466, 6.183, -15.792], [2.828, 3.75, -15.808], [-3.001, 9.854, -15.898], [-6.945, 4.338, -15.744], [-0.486, 4.005, -15.903], [3.116, 9.149, -15.826], [-1.907, 6.883, -15.723], [-3.699, 4.222, -15.627], [-2.292, 1.287, -15.607], [-3.845, 2.387, -14.892], [-2.035, 5.025, -14.928], [6.266, 7.005, -14.739], [-0.218, 7.562, -14.802], [-5.213, 5.274, -14.765], [-3.351, 8.011, -14.799], [-0.659, 2.167, -14.764], [-1.506, 10.459, -14.721], [2.924, 7.328, -14.685], [-8.333, 5.574, -14.628], [-7.072, 2.526, -14.592], [1.109, 4.612, -14.561], [4.446, 4.304, -14.46], [6.067, 5.228, -13.664], [1.025, 2.741, -13.632], [1.177, 8.224, -13.611], [-8.686, 3.564, -13.508], [2.848, 5.526, -13.468], [-6.479, 6.049, -13.352], [-4.442, 6.975, -12.004], [0.334, 0.92, -11.977], [4.769, 6.631, -11.968], [-6.549, 4.048, -11.891], [-0.496, 9.16, -11.929], [2.678, 3.534, -11.743], [1.298, 6.56, -11.735], [0.061, 0.072, -9.412], [4.307, 7.402, -9.434], [0.015, 7.811, -9.427], [-4.401, 7.565, -9.44], [-6.491, 3.812, -9.253], [2.127, 3.774, -9.066], [-2.134, 3.738, -8.667], [-8.677, 5.012, -8.383], [4.354, 4.985, -8.384], [-4.333, 5.079, -8.416], [-2.248, 8.85, -8.504], [-2.204, 1.168, -8.493], [0.0, 5.184, -8.459], [2.266, 8.813, -8.478], [-8.692, 5.018, -5.757], [4.346, 5.018, -5.757], [-4.346, 5.018, -5.757], [-2.173, 8.782, -5.757], [-2.173, 1.255, -5.757], [0.0, 5.018, -5.757], [2.173, 8.782, -5.757], [-6.519, 3.764, -4.877], [-4.346, 7.528, -4.877], [-2.173, 3.764, -4.877], [0.0, 7.528, -4.877], [0.0, 0.0, -4.877], [2.173, 3.764, -4.877], [4.346, 7.528, -4.877], [-6.519, 3.764, -2.212], [-4.346, 7.528, -2.212], [-2.173, 3.764, -2.212], [0.0, 7.528, -2.212], [0.0, 0.0, -2.212], [2.173, 3.764, -2.212], [4.346, 7.528, -2.212], [-8.692, 5.018, -1.332], [4.346, 5.018, -1.332], [-4.346, 5.018, -1.332], [-2.173, 8.782, -1.332], [-2.173, 1.255, -1.332], [0.0, 5.018, -1.332], [2.173, 8.782, -1.332], [-8.692, 5.018, 1.332], [4.346, 5.018, 1.332], [-4.346, 5.018, 1.332], [-2.173, 8.782, 1.332], [-2.173, 1.255, 1.332], [0.0, 5.018, 1.332], [2.173, 8.782, 1.332], [-6.519, 3.764, 2.212], [-4.346, 7.528, 2.212], [-2.173, 3.764, 2.212], [0.0, 7.528, 2.212], [0.0, 0.0, 2.212], [2.173, 3.764, 2.212], [4.346, 7.528, 2.212], [-6.519, 3.764, 4.877], [-4.346, 7.528, 4.877], [-2.173, 3.764, 4.877], [0.0, 7.528, 4.877], [0.0, 0.0, 4.877], [2.173, 3.764, 4.877], [4.346, 7.528, 4.877], [-8.692, 5.018, 5.757], [4.346, 5.018, 5.757], [-4.346, 5.018, 5.757], [-2.173, 8.782, 5.757], [-2.173, 1.255, 5.757], [0.0, 5.018, 5.757], [2.173, 8.782, 5.757], [-8.681, 5.009, 8.414], [4.381, 5.021, 8.422], [-4.393, 5.045, 8.414], [-2.187, 8.765, 8.418], [-2.18, 1.224, 8.401], [0.038, 4.998, 8.42], [2.189, 8.804, 8.418], [-2.188, 3.763, 9.17], [2.207, 3.755, 9.287], [8.693, 7.518, 9.28], [4.341, 7.534, 9.316], [0.01, 7.521, 9.296], [-6.528, 3.76, 9.35], [-4.332, 7.53, 9.363], [-2.525, 3.595, 11.751], [-0.01, 0.388, 11.892], [2.44, 3.667, 11.934], [-0.004, 7.494, 11.913], [4.657, 7.384, 11.951], [-6.564, 4.039, 12.016], [-4.541, 7.374, 12.045], [-0.07, 4.882, 12.606], [-2.114, 8.883, 12.826], [2.166, 8.775, 12.854], [-4.338, 4.966, 12.994], [4.37, 5.042, 12.995], [-2.166, 1.336, 13.013], [-8.732, 5.069, 13.019], [-0.324, 4.202, 15.028], [-1.647, 8.896, 15.301], [1.761, 8.619, 15.335], [-0.014, 7.862, 15.735], [-1.763, 5.216, 15.955], [-0.489, 2.443, 16.002], [1.25, 4.928, 15.986], [-1.422, 10.723, 15.96], [-6.847, 2.915, 16.042], [3.175, 7.534, 16.051], [-3.233, 8.14, 16.049], [-3.718, 2.632, 16.151], [6.31, 7.283, 16.204], [-4.997, 5.539, 16.221], [4.51, 4.687, 16.252], [-8.135, 5.728, 16.213], [-5.153, 3.71, 16.957], [-6.535, 6.558, 16.935], [4.787, 8.34, 16.945], [6.199, 5.438, 16.949], [-8.498, 3.832, 16.861], [2.829, 5.641, 17.091], [-3.184, 6.234, 17.122], [-0.714, 0.654, 17.117], [1.214, 3.089, 17.237], [-0.193, 6.114, 17.23], [-2.039, 3.434, 17.194], [1.124, 1.189, 18.283], [-2.281, 1.645, 18.376], [-3.615, 4.408, 18.431], [4.623, 6.577, 18.448], [2.976, 3.869, 18.364], [-1.62, 7.262, 18.341], [1.5, 6.845, 18.388], [-4.824, 7.498, 18.375], [-6.62, 4.802, 18.466], [-0.344, 4.208, 18.446], [-3.124, 10.029, 18.465], [-5.257, 1.966, 18.4], [0.177, 9.862, 18.455], [-3.7, 2.605, 19.752], [-1.877, 5.345, 19.485], [-4.929, 5.696, 19.586], [-8.266, 5.906, 19.597], [-0.452, 2.225, 19.54], [0.062, 8.046, 19.376], [-3.105, 8.09, 19.581], [4.465, 4.697, 19.706], [1.394, 4.913, 19.543], [-6.782, 2.888, 19.658], [-1.423, 10.842, 19.576], [6.364, 7.436, 19.601], [3.076, 7.75, 19.55], [4.768, 8.202, 20.899], [-1.935, 3.5, 20.725], [-5.134, 3.869, 20.849], [-8.286, 4.055, 20.714], [-0.76, 0.458, 20.968], [-0.188, 5.986, 20.874], [-3.287, 6.191, 20.925], [-6.559, 6.478, 20.87], [1.057, 3.178, 20.905], [1.541, 8.527, 20.931], [-1.445, 9.037, 20.801], [6.209, 5.544, 20.757], [2.899, 5.904, 20.775], [-3.44, 4.36, 22.189], [-1.762, 7.228, 22.006], [-4.836, 7.405, 21.914], [2.862, 3.986, 21.966], [-0.492, 4.122, 22.154], [0.219, 9.849, 22.033], [-3.062, 9.841, 22.182], [4.602, 6.328, 22.096], [1.46, 6.709, 22.206], [-6.734, 4.637, 22.161], [1.026, 1.223, 21.932], [-2.258, 1.68, 22.021], [-5.384, 1.898, 21.947], [-3.785, 2.435, 23.401], [-1.768, 5.413, 23.322], [-5.03, 5.56, 23.194], [-8.271, 5.919, 23.218], [-0.472, 2.171, 23.315], [-0.078, 7.935, 23.236], [-3.322, 7.905, 23.397], [4.552, 4.416, 23.37], [1.253, 4.754, 23.311], [-6.79, 2.719, 23.402], [-1.353, 10.767, 23.27], [6.232, 7.323, 23.203], [3.216, 7.624, 23.264], [-3.405, 6.054, 24.585], [-1.647, 8.886, 24.45], [6.183, 5.437, 24.5], [2.963, 5.668, 24.388], [-0.059, 6.08, 24.559], [-8.306, 3.976, 24.436], [-0.783, 0.282, 24.545], [4.855, 8.149, 24.687], [1.596, 8.401, 24.595], [-6.527, 6.336, 24.606], [1.121, 3.007, 24.627], [-2.032, 3.416, 24.426], [-5.164, 3.716, 24.516], [-3.502, 4.236, 25.875], [-1.722, 7.018, 25.717], [-4.862, 7.285, 25.759], [2.88, 3.841, 25.645], [-0.43, 4.225, 25.722], [0.064, 9.656, 25.642], [-3.07, 9.774, 25.843], [4.585, 6.171, 25.796], [1.703, 6.602, 25.862], [-6.723, 4.421, 25.827], [0.949, 1.053, 25.674], [-2.127, 1.602, 25.686], [-5.39, 1.782, 25.692]]}, "structure_relaxed_in_r2scan": {"lattice_angstrom": [[8.692, 7.528, 0.0], [-10.865, 3.764, 0.0], [0.173, 4.217, 42.813]], "species": ["Ta", "Ta", "Ta", "Ta", "Ta", "Ta", "Ta", "Ta", "Ta", "Ta", "Ta", "Ta", "Ta", "N", "N", "N", "N", "N", "N", "N", "N", "N", "N", "N", "N", "N", "Ta", "Ta", "Ta", "Ta", "Ta", "Ta", "Se", "Se", "Se", "Se", "Se", "Se", "Se", "Cd", "Cd", "Cd", "Cd", "Cd", "Cd", "Cd", "Se", "Se", "Se", "Se", "Se", "Se", "Se", "Cd", "Cd", "Cd", "Cd", "Cd", "Cd", "Cd", "Se", "Se", "Se", "Se", "Se", "Se", "Se", "Cd", "Cd", "Cd", "Cd", "Cd", "Cd", "Cd", "Se", "Se", "Se", "Se", "Se", "Se", "Se", "Cd", "Cd", "Cd", "Cd", "Cd", "Cd", "Cd", "Se", "Se", "Se", "Se", "Se", "Se", "Se", "Cd", "Cd", "Cd", "Cd", "Cd", "Cd", "Cd", "Se", "Se", "Se", "Se", "Se", "Se", "Se", "Cd", "Cd", "Cd", "Cd", "Cd", "Cd", "Cd", "Se", "Se", "Se", "Se", "Se", "Se", "Se", "Cd", "Cd", "Cd", "Cd", "Cd", "Cd", "Cd", "Se", "Se", "Se", "Se", "Se", "Se", "Se", "Ta", "Ta", "Ta", "N", "N", "N", "N", "N", "N", "N", "N", "N", "N", "N", "N", "N", "Ta", "Ta", "Ta", "Ta", "Ta", "Ta", "Ta", "Ta", "Ta", "Ta", "Ta", "N", "N", "N", "N", "N", "N", "N", "N", "N", "N", "N", "N", "N", "Ta", "Ta", "Ta", "Ta", "Ta", "Ta", "Ta", "Ta", "Ta", "Ta", "Ta", "Ta", "Ta", "N", "N", "N", "N", "N", "N", "N", "N", "N", "N", "N", "N", "N", "Ta", "Ta", "Ta", "Ta", "Ta", "Ta", "Ta", "Ta", "Ta", "Ta", "Ta", "Ta", "Ta", "N", "N", "N", "N", "N", "N", "N", "N", "N", "N", "N", "N", "N", "Ta", "Ta", "Ta", "Ta", "Ta", "Ta", "Ta", "Ta", "Ta", "Ta", "Ta", "Ta", "Ta", "N", "N", "N", "N", "N", "N", "N", "N", "N", "N", "N", "N", "N"], "cartesian_positions_angstrom": [[0.337, 9.04, -16.003], [1.128, 0.681, -15.771], [-4.646, 6.811, -15.967], [1.58, 5.913, -15.719], [4.742, 5.875, -15.644], [3.237, 3.411, -15.689], [-2.643, 9.536, -15.846], [-6.517, 4.019, -15.595], [-0.131, 3.676, -15.826], [3.421, 8.827, -15.781], [-1.462, 6.464, -15.593], [-3.417, 3.841, -15.562], [-1.873, 0.896, -15.482], [-3.491, 2.012, -14.867], [-1.715, 4.67, -14.841], [6.598, 6.626, -14.663], [0.139, 7.222, -14.696], [-4.792, 4.958, -14.628], [-3.014, 7.63, -14.81], [-0.343, 1.832, -14.623], [-1.102, 10.082, -14.706], [3.226, 6.975, -14.608], [-7.996, 5.228, -14.47], [-6.81, 2.179, -14.53], [1.521, 4.272, -14.449], [4.853, 3.883, -14.403], [6.464, 4.813, -13.612], [1.332, 2.433, -13.561], [1.555, 7.908, -13.528], [-8.415, 3.263, -13.404], [3.432, 5.255, -13.31], [-6.144, 5.614, -13.286], [-4.027, 6.587, -11.931], [0.623, 0.609, -11.899], [5.31, 6.26, -11.846], [-6.236, 3.571, -11.829], [-0.432, 8.686, -12.017], [3.045, 3.216, -11.674], [2.01, 6.487, -11.511], [0.047, 0.026, -9.311], [4.22, 7.372, -9.508], [0.012, 7.844, -9.497], [-4.414, 7.588, -9.545], [-6.507, 3.816, -9.198], [2.134, 3.819, -9.129], [-2.166, 3.746, -8.698], [-8.688, 5.047, -8.366], [4.371, 4.979, -8.375], [-4.348, 5.099, -8.384], [-2.262, 8.817, -8.466], [-2.243, 1.169, -8.51], [-0.017, 5.193, -8.483], [2.24, 8.804, -8.422], [-8.692, 5.018, -5.757], [4.346, 5.018, -5.757], [-4.346, 5.018, -5.757], [-2.173, 8.782, -5.757], [-2.173, 1.255, -5.757], [0.0, 5.018, -5.757], [2.173, 8.782, -5.757], [-6.519, 3.764, -4.877], [-4.346, 7.528, -4.877], [-2.173, 3.764, -4.877], [0.0, 7.528, -4.877], [0.0, 0.0, -4.877], [2.173, 3.764, -4.877], [4.346, 7.528, -4.877], [-6.519, 3.764, -2.212], [-4.346, 7.528, -2.212], [-2.173, 3.764, -2.212], [0.0, 7.528, -2.212], [0.0, 0.0, -2.212], [2.173, 3.764, -2.212], [4.346, 7.528, -2.212], [-8.692, 5.018, -1.332], [4.346, 5.018, -1.332], [-4.346, 5.018, -1.332], [-2.173, 8.782, -1.332], [-2.173, 1.255, -1.332], [0.0, 5.018, -1.332], [2.173, 8.782, -1.332], [-8.692, 5.018, 1.332], [4.346, 5.018, 1.332], [-4.346, 5.018, 1.332], [-2.173, 8.782, 1.332], [-2.173, 1.255, 1.332], [0.0, 5.018, 1.332], [2.173, 8.782, 1.332], [-6.519, 3.764, 2.212], [-4.346, 7.528, 2.212], [-2.173, 3.764, 2.212], [0.0, 7.528, 2.212], [0.0, 0.0, 2.212], [2.173, 3.764, 2.212], [4.346, 7.528, 2.212], [-6.519, 3.764, 4.877], [-4.346, 7.528, 4.877], [-2.173, 3.764, 4.877], [0.0, 7.528, 4.877], [0.0, 0.0, 4.877], [2.173, 3.764, 4.877], [4.346, 7.528, 4.877], [-8.692, 5.018, 5.757], [4.346, 5.018, 5.757], [-4.346, 5.018, 5.757], [-2.173, 8.782, 5.757], [-2.173, 1.255, 5.757], [0.0, 5.018, 5.757], [2.173, 8.782, 5.757], [-8.683, 5.005, 8.425], [4.385, 5.03, 8.432], [-4.386, 5.056, 8.426], [-2.18, 8.766, 8.425], [-2.183, 1.229, 8.415], [0.028, 5.018, 8.425], [2.186, 8.809, 8.424], [-2.185, 3.769, 9.163], [2.201, 3.763, 9.25], [8.691, 7.517, 9.266], [4.335, 7.537, 9.312], [0.014, 7.532, 9.323], [-6.522, 3.765, 9.337], [-4.327, 7.541, 9.359], [-2.479, 3.618, 11.771], [0.006, 0.349, 11.9], [2.42, 3.674, 11.906], [0.012, 7.534, 11.964], [4.634, 7.394, 11.967], [-6.521, 4.052, 12.019], [-4.525, 7.422, 12.06], [-0.051, 4.896, 12.597], [-2.103, 8.908, 12.899], [2.188, 8.818, 12.91], [-4.299, 5.005, 12.981], [4.345, 5.044, 12.991], [-2.16, 1.324, 12.969], [-8.71, 5.069, 12.973], [-0.28, 4.33, 15.046], [-1.596, 8.976, 15.355], [1.788, 8.703, 15.377], [0.03, 7.924, 15.768], [-1.75, 5.34, 15.903], [-0.451, 2.539, 15.946], [1.302, 5.007, 16.006], [-1.369, 10.802, 15.983], [-6.786, 2.968, 16.103], [3.192, 7.624, 16.103], [-3.175, 8.257, 16.113], [-3.654, 2.695, 16.167], [6.368, 7.378, 16.245], [-4.976, 5.625, 16.206], [4.573, 4.815, 16.267], [-8.096, 5.808, 16.179], [-5.076, 3.864, 17.052], [-6.496, 6.702, 16.868], [4.797, 8.425, 16.932], [6.25, 5.558, 17.012], [-8.408, 3.94, 16.885], [2.823, 5.689, 17.159], [-3.114, 6.297, 17.109], [-0.623, 0.843, 17.003], [1.267, 3.141, 17.24], [-0.186, 6.194, 17.231], [-2.044, 3.561, 17.176], [1.1, 1.162, 18.249], [-2.159, 1.653, 18.383], [-3.597, 4.483, 18.462], [4.661, 6.649, 18.458], [3.065, 3.83, 18.378], [-1.535, 7.364, 18.353], [1.535, 6.942, 18.358], [-4.773, 7.494, 18.348], [-6.613, 4.856, 18.424], [-0.382, 4.35, 18.447], [-3.149, 10.164, 18.537], [-5.097, 1.997, 18.424], [0.242, 9.933, 18.481], [-3.538, 2.677, 19.81], [-1.95, 5.473, 19.5], [-4.989, 5.816, 19.621], [-8.303, 5.852, 19.568], [-0.331, 2.383, 19.499], [0.2, 8.145, 19.366], [-3.049, 8.121, 19.586], [4.553, 4.694, 19.717], [1.42, 4.973, 19.507], [-6.678, 2.856, 19.637], [-1.373, 10.894, 19.67], [6.306, 7.466, 19.687], [3.084, 7.844, 19.595], [4.766, 8.289, 20.957], [-1.803, 3.598, 20.772], [-5.083, 3.863, 20.863], [-8.134, 4.095, 20.741], [-0.792, 0.618, 20.922], [-0.173, 6.097, 20.853], [-3.354, 6.326, 20.974], [-6.613, 6.476, 20.851], [1.176, 3.249, 20.922], [1.494, 8.602, 20.963], [-1.406, 9.044, 20.728], [6.253, 5.595, 20.821], [2.959, 5.915, 20.817], [-3.383, 4.446, 22.173], [-1.748, 7.359, 22.044], [-4.963, 7.508, 21.928], [2.98, 4.031, 21.998], [-0.417, 4.285, 22.203], [0.108, 9.949, 22.038], [-2.942, 9.934, 22.149], [4.626, 6.433, 22.227], [1.4, 6.771, 22.24], [-6.683, 4.714, 22.263], [1.038, 1.249, 21.907], [-2.276, 1.812, 22.073], [-5.444, 1.922, 21.929], [-3.852, 2.537, 23.4], [-1.758, 5.518, 23.32], [-4.97, 5.632, 23.245], [-8.227, 5.947, 23.299], [-0.461, 2.332, 23.298], [-0.044, 8.046, 23.243], [-3.367, 8.026, 23.369], [4.554, 4.471, 23.434], [1.368, 4.804, 23.296], [-6.858, 2.755, 23.384], [-1.376, 10.912, 23.372], [6.335, 7.388, 23.179], [3.123, 7.672, 23.338], [-3.337, 6.148, 24.573], [-1.638, 8.949, 24.415], [6.143, 5.538, 24.505], [3.022, 5.693, 24.391], [0.01, 6.172, 24.518], [-8.299, 4.05, 24.434], [-0.846, 0.426, 24.593], [4.875, 8.191, 24.651], [1.538, 8.519, 24.7], [-6.422, 6.45, 24.74], [1.082, 3.129, 24.678], [-2.065, 3.516, 24.411], [-5.23, 3.771, 24.481], [-3.558, 4.383, 25.851], [-1.673, 7.106, 25.712], [-4.769, 7.441, 25.798], [2.88, 3.918, 25.753], [-0.469, 4.35, 25.76], [0.009, 9.8, 25.702], [-3.01, 9.856, 25.798], [4.587, 6.244, 25.866], [1.751, 6.672, 25.888], [-6.7, 4.444, 25.847], [0.949, 1.144, 25.718], [-2.194, 1.738, 25.727], [-5.365, 1.828, 25.736]]}}, {"contact_face": "(100)", "contact_strains_percent": [2.7, -1.1], "area_angstrom2": 98.1, "formula": "Cd42N70Se48Ta68", "electron_barrier_eV": -0.49, "hole_barrier_eV": 1.9, "interface_energy_J_per_m2": 0.49, "rough_electron_barrier_at_the_opposite_face_eV": -0.05, "k_mesh": [4, 2, 1], "largest_force_eV_per_angstrom": 0.335, "relaxation_settled": false, "thickest_mixed_layer_angstrom": 0.0, "contact_atoms": 138, "contact_atoms_over_3.6_angstrom_from_the_semiconductors": 101, "structure_from_the_learned_potential": {"lattice_angstrom": [[-4.346, 7.528, 0.0], [-8.692, -7.528, 0.0], [3.984, 0.305, 42.875]], "species": ["N", "N", "N", "N", "N", "N", "N", "N", "N", "Ta", "Ta", "Ta", "Ta", "Ta", "Ta", "N", "Ta", "Ta", "Ta", "Ta", "Ta", "N", "Ta", "Ta", "N", "N", "N", "N", "N", "N", "Ta", "N", "N", "Ta", "Ta", "N", "Ta", "Ta", "Ta", "Se", "Se", "Se", "Se", "Se", "Se", "Cd", "Cd", "Cd", "Cd", "Cd", "Cd", "Se", "Se", "Se", "Se", "Se", "Se", "Cd", "Cd", "Cd", "Cd", "Cd", "Cd", "Se", "Se", "Se", "Se", "Se", "Se", "Cd", "Cd", "Cd", "Cd", "Cd", "Cd", "Se", "Se", "Se", "Se", "Se", "Se", "Cd", "Cd", "Cd", "Cd", "Cd", "Cd", "Se", "Se", "Se", "Se", "Se", "Se", "Cd", "Cd", "Cd", "Cd", "Cd", "Cd", "Se", "Se", "Se", "Se", "Se", "Se", "Cd", "Cd", "Cd", "Cd", "Cd", "Cd", "Se", "Se", "Se", "Se", "Se", "Se", "Cd", "Cd", "Cd", "Cd", "Cd", "Cd", "Se", "Se", "Se", "Se", "Se", "Se", "N", "N", "N", "N", "N", "N", "N", "N", "Ta", "Ta", "N", "Ta", "Ta", "Ta", "Ta", "N", "Ta", "Ta", "Ta", "Ta", "Ta", "Ta", "Ta", "Ta", "Ta", "Ta", "Ta", "Ta", "Ta", "N", "N", "N", "N", "N", "N", "N", "N", "N", "N", "Ta", "Ta", "Ta", "Ta", "Ta", "Ta", "Ta", "Ta", "Ta", "Ta", "N", "N", "N", "N", "N", "N", "N", "N", "N", "N", "Ta", "Ta", "Ta", "Ta", "Ta", "Ta", "Ta", "Ta", "Ta", "Ta", "N", "N", "N", "N", "N", "N", "N", "N", "N", "N", "Ta", "Ta", "Ta", "Ta", "Ta", "Ta", "Ta", "Ta", "Ta", "Ta", "N", "N", "N", "N", "N", "N", "N", "N", "N", "N"], "cartesian_positions_angstrom": [[-10.824, -0.185, -16.578], [-3.063, 4.327, -16.542], [-4.902, -1.799, -16.45], [-9.974, 2.811, -16.505], [-0.965, 0.584, -16.439], [-5.974, 5.126, -16.406], [-7.721, -0.912, -16.55], [-7.087, 1.971, -16.576], [-3.776, 1.426, -16.358], [-8.936, 0.875, -16.392], [-7.939, 3.972, -16.502], [-3.978, 6.279, -16.39], [-5.742, 0.238, -16.485], [-5.204, 3.079, -16.471], [-6.918, -2.913, -16.345], [-8.72, -4.002, -16.427], [-2.894, -0.589, -16.351], [-9.737, -2.024, -16.21], [-1.883, 2.591, -16.096], [-7.658, -5.917, -16.108], [-4.619, -1.584, -14.381], [-11.357, 1.287, -14.274], [-9.951, 2.997, -14.274], [-7.708, -0.938, -14.321], [-5.465, 2.94, -14.379], [-4.241, 5.887, -14.268], [-8.655, 1.106, -14.305], [-2.412, 2.729, -14.199], [-8.086, 3.859, -14.339], [-5.912, 0.231, -14.312], [-6.258, 4.958, -14.243], [-9.724, -1.487, -14.14], [-6.556, -2.696, -14.198], [-4.061, 1.296, -14.192], [-0.677, 0.23, -14.168], [-2.678, -0.476, -14.099], [-11.276, -2.755, -13.96], [-6.973, 2.068, -13.258], [-10.288, 0.232, -12.967], [-8.475, -6.678, -11.847], [-9.561, 2.564, -11.759], [-6.533, 4.368, -11.787], [-7.74, -0.232, -11.794], [-4.614, 1.498, -11.721], [-11.004, -2.06, -11.546], [-4.438, 7.47, -9.382], [-4.434, 0.171, -9.383], [-2.129, 3.828, -9.255], [-8.659, -0.14, -9.181], [-6.546, 3.86, -9.152], [-6.312, -3.972, -9.253], [-10.866, 1.081, -8.422], [-4.39, -2.351, -8.478], [-8.523, -2.66, -8.459], [-6.61, 1.343, -8.403], [-4.332, 5.038, -8.396], [-2.2, 1.296, -8.475], [-10.865, 1.255, -5.757], [-4.346, -2.509, -5.757], [-8.692, -2.509, -5.757], [-6.519, 1.255, -5.757], [-4.346, 5.018, -5.757], [-2.173, 1.255, -5.757], [-8.692, 0.0, -4.877], [-6.519, 3.764, -4.877], [-6.519, -3.764, -4.877], [-4.346, 0.0, -4.877], [-10.865, -3.764, -4.877], [0.0, 0.0, -4.877], [-8.692, 0.0, -2.212], [-6.519, 3.764, -2.212], [-6.519, -3.764, -2.212], [-4.346, 0.0, -2.212], [-10.865, -3.764, -2.212], [0.0, 0.0, -2.212], [-10.865, 1.255, -1.332], [-4.346, -2.509, -1.332], [-8.692, -2.509, -1.332], [-6.519, 1.255, -1.332], [-4.346, 5.018, -1.332], [-2.173, 1.255, -1.332], [-10.865, 1.255, 1.332], [-4.346, -2.509, 1.332], [-8.692, -2.509, 1.332], [-6.519, 1.255, 1.332], [-4.346, 5.018, 1.332], [-2.173, 1.255, 1.332], [-8.692, 0.0, 2.212], [-6.519, 3.764, 2.212], [-6.519, -3.764, 2.212], [-4.346, 0.0, 2.212], [-10.865, -3.764, 2.212], [0.0, 0.0, 2.212], [-8.692, 0.0, 4.877], [-6.519, 3.764, 4.877], [-6.519, -3.764, 4.877], [-4.346, 0.0, 4.877], [-10.865, -3.764, 4.877], [0.0, 0.0, 4.877], [-10.865, 1.255, 5.757], [-4.346, -2.509, 5.757], [-8.692, -2.509, 5.757], [-6.519, 1.255, 5.757], [-4.346, 5.018, 5.757], [-2.173, 1.255, 5.757], [-10.891, 1.21, 8.382], [-4.248, -2.605, 8.392], [-8.7, -2.548, 8.382], [-6.433, 1.188, 8.394], [-4.394, 5.12, 8.408], [-2.206, 1.353, 8.411], [-8.674, -0.027, 9.186], [-6.495, -3.8, 9.196], [-6.442, 3.675, 9.351], [-4.276, -0.098, 9.315], [-10.919, -3.644, 9.343], [-8.75, -7.416, 9.379], [-8.636, -0.339, 11.759], [-6.452, -4.145, 11.769], [-4.361, -0.269, 11.931], [-2.415, 4.198, 11.967], [-6.475, 3.496, 11.999], [-0.309, 0.397, 12.011], [-8.522, -2.779, 12.796], [-4.724, 5.397, 12.86], [-6.565, 0.902, 12.816], [-2.602, 1.684, 12.81], [-4.379, -2.886, 12.826], [-10.729, 0.956, 12.839], [-6.995, 4.974, 15.437], [-8.8, -0.902, 15.437], [-4.79, 1.269, 15.445], [-6.703, -4.7, 15.471], [-5.734, -1.638, 15.488], [-9.734, -4.09, 15.434], [-1.758, 0.32, 15.373], [-11.935, -0.366, 15.467], [-6.635, 0.386, 15.458], [-7.952, -2.884, 15.474], [-8.11, 2.008, 15.488], [-4.457, -3.482, 15.478], [-5.168, 5.914, 15.513], [-10.043, 0.849, 15.512], [-2.904, 2.218, 15.509], [-3.829, 4.228, 15.619], [-8.596, -5.972, 15.623], [-3.721, -0.634, 15.633], [-10.71, -2.105, 15.661], [-5.0, 1.3, 17.617], [-7.141, 4.971, 17.629], [-7.808, 2.133, 17.58], [-8.942, -1.014, 17.642], [-5.63, -1.63, 17.647], [-6.799, -4.778, 17.608], [-1.804, 0.486, 17.565], [-9.523, -3.946, 17.63], [-11.707, -0.177, 17.639], [-4.117, 4.121, 17.677], [-5.979, 3.187, 17.625], [-7.57, -2.731, 17.622], [-4.826, -3.665, 17.594], [-6.968, 0.108, 17.563], [-5.063, 6.126, 17.729], [-9.777, 1.031, 17.644], [-2.878, 2.365, 17.692], [-8.67, -5.956, 17.8], [-10.891, -2.224, 17.756], [-3.702, -0.515, 17.722], [-3.077, 2.39, 19.885], [-7.815, -2.961, 19.814], [-10.566, -2.078, 19.888], [-5.039, 6.217, 19.989], [-3.863, -0.805, 19.843], [-6.715, 0.179, 19.714], [-9.971, 0.802, 19.757], [-8.467, -5.84, 20.004], [-5.855, 3.082, 19.866], [-4.538, -3.549, 19.759], [-6.868, 5.009, 19.91], [-11.838, -0.293, 19.844], [-1.887, 0.515, 19.82], [-4.81, 1.133, 19.856], [-7.934, 1.992, 19.923], [-6.453, -4.714, 19.811], [-9.818, -4.128, 19.798], [-3.909, 4.394, 19.889], [-5.876, -1.834, 19.897], [-8.629, -0.905, 19.9], [-4.118, 4.081, 22.054], [-8.734, -0.95, 22.147], [-12.004, -0.268, 22.033], [-1.667, 0.461, 22.028], [-4.83, 1.411, 22.04], [-7.987, 1.934, 22.209], [-6.752, -4.744, 21.999], [-9.511, -3.888, 21.973], [-7.266, 5.011, 22.123], [-5.632, -1.728, 22.127], [-3.707, -0.452, 21.997], [-8.595, -5.835, 22.223], [-2.701, 2.382, 21.992], [-6.168, 3.157, 22.0], [-4.786, -3.767, 21.936], [-7.559, -2.749, 21.948], [-10.806, -2.114, 22.105], [-5.225, 5.95, 22.14], [-6.712, 0.17, 21.898], [-10.005, 0.872, 22.006], [-5.02, 6.262, 24.293], [-9.781, 0.894, 24.229], [-8.718, -5.978, 24.383], [-2.889, 2.496, 24.188], [-6.142, 3.08, 24.163], [-4.617, -3.607, 24.19], [-7.71, -2.863, 24.151], [-10.92, -2.24, 24.336], [-3.923, -0.755, 24.154], [-7.004, 0.056, 24.139], [-4.957, 1.217, 24.232], [-9.597, -3.98, 24.148], [-4.24, 4.215, 24.214], [-6.959, 5.076, 24.338], [-5.839, -1.789, 24.383], [-8.982, -1.123, 24.34], [-11.712, -0.181, 24.258], [-2.048, 0.475, 24.172], [-7.964, 2.001, 24.488], [-6.635, -4.782, 24.25]]}, "structure_relaxed_in_r2scan": {"lattice_angstrom": [[-4.346, 7.528, 0.0], [-8.692, -7.528, 0.0], [3.854, 0.28, 42.839]], "species": ["N", "N", "N", "N", "N", "N", "N", "N", "N", "Ta", "Ta", "Ta", "Ta", "Ta", "Ta", "N", "Ta", "Ta", "Ta", "Ta", "Ta", "N", "Ta", "Ta", "N", "N", "N", "N", "N", "N", "Ta", "N", "N", "Ta", "Ta", "N", "Ta", "Ta", "Ta", "Se", "Se", "Se", "Se", "Se", "Se", "Cd", "Cd", "Cd", "Cd", "Cd", "Cd", "Se", "Se", "Se", "Se", "Se", "Se", "Cd", "Cd", "Cd", "Cd", "Cd", "Cd", "Se", "Se", "Se", "Se", "Se", "Se", "Cd", "Cd", "Cd", "Cd", "Cd", "Cd", "Se", "Se", "Se", "Se", "Se", "Se", "Cd", "Cd", "Cd", "Cd", "Cd", "Cd", "Se", "Se", "Se", "Se", "Se", "Se", "Cd", "Cd", "Cd", "Cd", "Cd", "Cd", "Se", "Se", "Se", "Se", "Se", "Se", "Cd", "Cd", "Cd", "Cd", "Cd", "Cd", "Se", "Se", "Se", "Se", "Se", "Se", "Cd", "Cd", "Cd", "Cd", "Cd", "Cd", "Se", "Se", "Se", "Se", "Se", "Se", "N", "N", "N", "N", "N", "N", "N", "N", "Ta", "Ta", "N", "Ta", "Ta", "Ta", "Ta", "N", "Ta", "Ta", "Ta", "Ta", "Ta", "Ta", "Ta", "Ta", "Ta", "Ta", "Ta", "Ta", "Ta", "N", "N", "N", "N", "N", "N", "N", "N", "N", "N", "Ta", "Ta", "Ta", "Ta", "Ta", "Ta", "Ta", "Ta", "Ta", "Ta", "N", "N", "N", "N", "N", "N", "N", "N", "N", "N", "Ta", "Ta", "Ta", "Ta", "Ta", "Ta", "Ta", "Ta", "Ta", "Ta", "N", "N", "N", "N", "N", "N", "N", "N", "N", "N", "Ta", "Ta", "Ta", "Ta", "Ta", "Ta", "Ta", "Ta", "Ta", "Ta", "N", "N", "N", "N", "N", "N", "N", "N", "N", "N"], "cartesian_positions_angstrom": [[-10.589, -0.111, -16.541], [-2.903, 4.333, -16.427], [-4.818, -1.828, -16.39], [-9.768, 2.835, -16.388], [-0.802, 0.61, -16.363], [-5.78, 5.211, -16.343], [-7.585, -0.867, -16.403], [-6.853, 2.015, -16.444], [-3.523, 1.528, -16.295], [-8.754, 0.942, -16.258], [-7.741, 3.966, -16.489], [-3.719, 6.375, -16.318], [-5.568, 0.298, -16.433], [-4.976, 3.16, -16.378], [-6.738, -2.906, -16.114], [-8.545, -3.932, -16.577], [-2.749, -0.528, -16.323], [-9.562, -2.035, -16.098], [-1.633, 2.654, -15.935], [-7.468, -5.789, -16.032], [-4.425, -1.58, -14.351], [-11.194, 1.225, -14.149], [-9.867, 3.03, -14.159], [-7.531, -1.01, -14.196], [-5.252, 3.021, -14.325], [-4.063, 6.059, -14.26], [-8.428, 1.166, -14.269], [-2.242, 2.716, -14.084], [-7.924, 3.882, -14.338], [-5.712, 0.25, -14.278], [-6.134, 5.094, -14.22], [-9.566, -1.383, -14.06], [-6.347, -2.646, -13.967], [-3.809, 1.251, -14.162], [-0.244, 0.498, -14.104], [-2.502, -0.407, -14.088], [-11.112, -2.713, -14.015], [-6.721, 2.177, -13.299], [-10.197, 0.246, -12.764], [-8.286, -6.562, -11.672], [-9.468, 2.616, -11.653], [-6.473, 4.438, -11.771], [-7.621, -0.141, -11.728], [-4.496, 1.589, -11.682], [-10.888, -2.064, -11.544], [-4.43, 7.44, -9.325], [-4.445, 0.13, -9.435], [-2.187, 3.783, -9.34], [-8.651, -0.201, -9.19], [-6.61, 3.825, -9.151], [-6.38, -4.0, -9.346], [-10.833, 1.058, -8.377], [-4.442, -2.372, -8.457], [-8.567, -2.725, -8.44], [-6.604, 1.311, -8.376], [-4.368, 4.994, -8.379], [-2.216, 1.277, -8.45], [-10.865, 1.255, -5.757], [-4.346, -2.509, -5.757], [-8.692, -2.509, -5.757], [-6.519, 1.255, -5.757], [-4.346, 5.018, -5.757], [-2.173, 1.255, -5.757], [-8.692, 0.0, -4.877], [-6.519, 3.764, -4.877], [-6.519, -3.764, -4.877], [-4.346, 0.0, -4.877], [-10.865, -3.764, -4.877], [0.0, 0.0, -4.877], [-8.692, 0.0, -2.212], [-6.519, 3.764, -2.212], [-6.519, -3.764, -2.212], [-4.346, 0.0, -2.212], [-10.865, -3.764, -2.212], [0.0, 0.0, -2.212], [-10.865, 1.255, -1.332], [-4.346, -2.509, -1.332], [-8.692, -2.509, -1.332], [-6.519, 1.255, -1.332], [-4.346, 5.018, -1.332], [-2.173, 1.255, -1.332], [-10.865, 1.255, 1.332], [-4.346, -2.509, 1.332], [-8.692, -2.509, 1.332], [-6.519, 1.255, 1.332], [-4.346, 5.018, 1.332], [-2.173, 1.255, 1.332], [-8.692, 0.0, 2.212], [-6.519, 3.764, 2.212], [-6.519, -3.764, 2.212], [-4.346, 0.0, 2.212], [-10.865, -3.764, 2.212], [0.0, 0.0, 2.212], [-8.692, 0.0, 4.877], [-6.519, 3.764, 4.877], [-6.519, -3.764, 4.877], [-4.346, 0.0, 4.877], [-10.865, -3.764, 4.877], [0.0, 0.0, 4.877], [-10.865, 1.255, 5.757], [-4.346, -2.509, 5.757], [-8.692, -2.509, 5.757], [-6.519, 1.255, 5.757], [-4.346, 5.018, 5.757], [-2.173, 1.255, 5.757], [-10.867, 1.234, 8.405], [-4.252, -2.594, 8.413], [-8.675, -2.518, 8.398], [-6.45, 1.21, 8.412], [-4.403, 5.11, 8.422], [-2.2, 1.357, 8.422], [-8.67, -0.011, 9.239], [-6.49, -3.778, 9.236], [-6.453, 3.687, 9.363], [-4.284, -0.075, 9.288], [-10.902, -3.644, 9.296], [-8.736, -7.426, 9.327], [-8.629, -0.264, 11.862], [-6.425, -4.005, 11.859], [-4.332, -0.174, 11.93], [-2.378, 4.153, 11.94], [-6.459, 3.521, 12.065], [-0.232, 0.357, 11.986], [-8.581, -2.733, 12.839], [-4.634, 5.352, 12.798], [-6.521, 0.951, 12.87], [-2.494, 1.65, 12.769], [-4.31, -2.764, 12.859], [-10.758, 1.067, 12.835], [-6.842, 4.937, 15.379], [-8.628, -0.906, 15.433], [-4.69, 1.245, 15.464], [-6.624, -4.772, 15.581], [-5.611, -1.693, 15.562], [-9.636, -4.111, 15.564], [-1.657, 0.306, 15.271], [-11.842, -0.427, 15.348], [-6.552, 0.385, 15.554], [-7.894, -2.874, 15.563], [-8.023, 1.987, 15.574], [-4.298, -3.479, 15.557], [-5.103, 5.927, 15.456], [-9.933, 0.75, 15.577], [-2.808, 2.135, 15.52], [-3.726, 4.257, 15.66], [-8.454, -6.08, 15.622], [-3.584, -0.663, 15.61], [-10.582, -2.086, 15.645], [-4.896, 1.147, 17.62], [-7.046, 4.938, 17.576], [-7.664, 2.104, 17.63], [-8.832, -1.133, 17.624], [-5.506, -1.635, 17.688], [-6.68, -4.84, 17.644], [-1.594, 0.546, 17.499], [-9.463, -3.899, 17.744], [-11.708, -0.194, 17.55], [-4.029, 4.106, 17.659], [-5.831, 3.119, 17.758], [-7.407, -2.794, 17.681], [-4.719, -3.716, 17.714], [-6.917, 0.03, 17.653], [-5.01, 6.09, 17.646], [-9.691, 0.931, 17.737], [-2.812, 2.349, 17.735], [-8.524, -5.857, 17.806], [-10.85, -2.203, 17.738], [-3.456, -0.512, 17.647], [-3.062, 2.382, 19.968], [-7.754, -2.972, 19.821], [-10.515, -2.051, 19.956], [-4.969, 6.184, 20.049], [-3.797, -0.786, 19.718], [-6.697, 0.195, 19.767], [-9.976, 0.815, 19.872], [-8.422, -5.828, 20.008], [-5.706, 3.195, 19.949], [-4.481, -3.48, 19.939], [-6.816, 5.026, 19.836], [-11.82, -0.288, 19.764], [-1.779, 0.499, 19.851], [-4.837, 1.168, 19.888], [-7.853, 2.015, 19.942], [-6.402, -4.684, 19.816], [-9.787, -4.13, 19.918], [-3.809, 4.398, 19.796], [-5.822, -1.79, 19.944], [-8.574, -0.906, 19.839], [-4.073, 4.121, 21.952], [-8.873, -1.15, 22.009], [-11.936, -0.281, 22.033], [-1.598, 0.458, 22.052], [-4.91, 1.23, 22.157], [-7.893, 1.935, 22.252], [-6.726, -4.897, 21.942], [-9.521, -3.82, 22.083], [-7.201, 4.954, 22.042], [-5.571, -1.735, 22.156], [-3.613, -0.513, 21.929], [-8.599, -5.811, 22.251], [-2.766, 2.354, 22.074], [-6.085, 3.105, 22.05], [-4.769, -3.803, 21.98], [-7.472, -2.848, 21.992], [-10.926, -2.181, 22.134], [-5.184, 5.957, 22.21], [-6.845, 0.046, 21.9], [-9.886, 0.814, 22.071], [-4.974, 6.227, 24.367], [-9.674, 0.952, 24.243], [-8.66, -5.988, 24.444], [-2.81, 2.442, 24.25], [-6.068, 3.037, 24.187], [-4.644, -3.614, 24.132], [-7.665, -2.844, 24.181], [-10.864, -2.276, 24.367], [-3.917, -0.742, 24.11], [-6.74, 0.196, 24.115], [-4.766, 1.279, 24.371], [-9.523, -4.002, 24.235], [-4.141, 4.184, 24.143], [-7.023, 5.001, 24.344], [-5.804, -1.771, 24.44], [-8.806, -1.02, 24.3], [-11.682, -0.212, 24.241], [-1.957, 0.419, 24.203], [-7.882, 2.039, 24.556], [-6.622, -4.794, 24.239]]}}], "notes_on_the_results": {"notes": ["in cells 1 and 2 the two interfaces together are rich in the semiconductor's anions, as the search could choose among a face's endings and add atoms; a real contact with fewer to draw on could have another barrier", "the relaxation of cells 1 and 2 stopped before it had settled, so those values aren't a fully relaxed interface's", "at this strain the contact's ideal crystal is unstable, and distorts in the cell as it does in the bulk; the interface energy is rough, since a thin film needn't distort just as that bulk does, and each 0.03 eV an atom between them is worth about 0.3 J/m², or 33% of a typical 1 J/m²", "at electron barriers under 0.16 eV the Fermi level is inside r²SCAN's own conduction band, whose electrons may hold the barrier up", "the search could add or remove atoms at the chemical potentials given, as if from a reservoir, and the interface energy includes what that gained; had the two crystals been their only source, with pure elements left over, the same cells would give 0.97 J/m², or less if those elements reacted in turn", "the calculated gap is 0.2 to 0.4 eV narrower than the measured one"]}, "run_times": ["structure search with the learned potential PET-MAD, 4 runs (131 to 255 atoms): 869 to 1,477 s each on 16 vCPUs (AMD EPYC).", "r²SCAN relaxation in our DFT code, 2 runs (228 to 255 atoms): 1,514 to 2,828 s each on 60 vCPUs (AMD EPYC, Intel Xeon).", "r²SCAN single point in our DFT code (255 atoms): 2,522 s on 60 vCPUs (Intel Xeon).", "r²SCAN single point in our DFT code (228 atoms): 237 s on 60 vCPUs (Intel Xeon).", "r²SCAN single points of the bulk references in our DFT code (2 atoms): 4 s on 16 vCPUs (AMD EPYC).", "relaxation of the strained bulk contact with the learned potential PET-MAD, 2 runs (2 atoms): 13 s each on 4 vCPUs (AMD EPYC).", "relaxations of a shaken bulk supercell with the learned potential PET-MAD, 2 runs (80 to 104 atoms): 67 to 96 s each on 16 vCPUs (AMD EPYC).", "r²SCAN relaxation of a bulk supercell of the contact in our DFT code, 3 runs (80 to 104 atoms): 115 to 2,500 s each on 16 vCPUs (Intel Xeon).", "r²SCAN single point of a bulk supercell of the contact in our DFT code, 4 runs (80 to 104 atoms): 91 to 260 s each on 16 vCPUs (AMD EPYC, Intel Xeon)."]}